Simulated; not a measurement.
{"material": "amorphous As₁₉Se₈₁", "family": "selector and phase-change alloys", "design": {"base": "Se", "second": "As", "second_percent": 19, "third": null, "third_percent": 0, "fourth": null, "fourth_percent": 0}, "nominal_atomic_percent": {"As": 19.0, "Se": 81.0}, "method": "A learned potential (a NEP) cooled 6 melts of about 100 atoms (starting temperature 1200 K) at 0.7 K/ps, under 0.3 GPa, and another, PET-MAD, annealed them. r²SCAN+rVV10 then relaxed each glass's atoms and volume at 0 K. The melts were cooled under a load, which was chosen to bring six trial glasses near their measured densities. So fast a quench leaves more disorder than a real glass has, and the composition may really crystallise or unmix. VASP then calculated the cells in r²SCAN+rVV10 at one k-point, without spin. A cell counts as relaxed if no force is over 0.15 eV/Å. A learned potential proposes how the ions follow a strain or a field, and directions in which it slides are pinned. That can leave one cell's modulus a fifth too high. The moduli are Voigt's averages, an upper bound. Neighbours are counted within 0.4 Å of the sum of their covalent radii but not across four-membered rings, and their means are over the atoms. The mean bond length averages each kind of bond's median. The formation energy is from the elements' crystals and molecules, whose runs had their own cutoff and k-meshes, with no correction. The electrons' responses are plain r²SCAN's. The spectrum is of independent electrons on a finer mesh, with the empty bands raised by HSE06's shift. Tauc's line is fitted where α is 100,000 to 400,000 per cm. The index is at 1550 nm, from that spectrum alone. The index leaves out the defects' absorption, below the Tauc gap or under 0.25 eV in r²SCAN. A nearly gapless cell's index can be a fifth from the others'.", "check_against_measurements": {"summary": "Against measurements on chalcogenide films and glasses, this method's mean error, and its root-mean-square error in a change, were: density 3% low and 4% (32 cases, and 1 with no value); Young's modulus 14% low and 20% (32 cases); index 7% high and 11% (18 cases); dielectric constant κ 4% high and 24% (8 cases, and 2 with no value); Tauc gap 22% low and 29% (27 cases). Over amorphous materials of all sorts, they were 1% high and 2% for 50 bond lengths, and 1% high and 13% for 53 coordination numbers. Between like materials the Tauc gap did no better than predicting no change. There were too few cases to judge dielectric constant κ. No formation energy or thermal conductivity was compared.", "properties": {"density": {"bar": "met", "least_change_taken_as_resolved": "10%"}, "Young's modulus": {"bar": "missed, with an error in a change of 20%, against a bar of 13% and 44% for predicting no change", "least_change_taken_as_resolved": "22%"}, "refractive index": {"bar": "missed, with an error in a change of 11%, against a bar of 3.5% and 22% for predicting no change", "least_change_taken_as_resolved": "13%"}, "mean bond length": {"bar": "missed, with an error in a change of 2.7% among films, against a bar of 2% and 22% for predicting no change", "least_change_taken_as_resolved": "4%"}, "mean coordination number": {"bar": "missed, with an error in a change of 13% (15% among films), against a bar of 10% and 69% for predicting no change", "least_change_taken_as_resolved": "17%"}}, "failed": {"Tauc gap, between like materials": "an error in a change of 29%, against a bar of 9% and 24% for predicting no change"}}, "remarks": ["Tauc's line is fitted to the cells' mean r²SCAN spectrum of independent electrons, raised by that much, where α is 100,000 to 400,000 cm⁻¹."], "density_g_per_cm3": {"mean": 4.334, "standard_error": 0.016, "cells": 6}, "youngs_modulus_gpa": {"mean": 13.312, "standard_error": 0.751, "cells": 6}, "refractive_index": {"mean": 2.748, "standard_error": 0.025, "cells": 4}, "static_dielectric_constant": {"mean": 10.608, "standard_error": 0.354, "cells": 2}, "tauc_gap_ev": {"mean": 1.515, "standard_error": 0.044, "cells": 4}, "mean_coordination": {"mean": 2.196, "standard_error": 0.008, "cells": 6}, "mean_bond_length_angstrom": {"mean": 2.393, "standard_error": 0.001, "cells": 6}, "formation_energy_ev_per_atom": {"mean": 0.031, "standard_error": 0.002, "cells": 6}, "reuss_lower_bound_on_youngs_modulus_gpa": 10.865, "neighbours": {"As": {"Se": {"number": 3.026, "median_distance_angstrom": 2.425}}, "Se": {"As": {"number": 0.708, "median_distance_angstrom": 2.425}, "Se": {"number": 1.294, "median_distance_angstrom": 2.357}}}, "spectrum": {"note": "Near and below the gap it includes the defect states that so fast a quench leaves.", "photon_energy_ev": [0.5, 1.0, 1.5, 2.0, 2.5, 3.0, 3.5, 4.0, 4.5], "epsilon_2": [0.0, 0.463, 0.324, 1.758, 4.547, 6.956, 8.224, 8.909, 8.647]}, "notes_on_the_results": {"remarks": ["Cell 1 gave no response to a field. Its gap in r²SCAN is under 0.25 eV, which is too narrow for a finite field.", "Cell 2 gave no response to a field. Its Born charges missed their sum rule by over 0.1 e an atom, as a stalled run's can, and it is left out.", "HSE06's highest filled and lowest empty levels at Γ, which may be a defect's, lie 0.20, 1.91, 1.72, 1.23 eV apart in the cells. It puts the six levels on each side of the gap 0.55 eV further apart, on average, than r²SCAN does.", "The cells' own indices are 2.692, 2.719, 2.788, 2.793, and those cells' mean density is 4.347 g/cm³."]}, "run_times": ["melt and quench on a learned NEP in LAMMPS, and an anneal on PET-MAD-S 1.6, 6 runs (97 to 104 atoms): 730 to 1,143 s each on 4 vCPUs (AMD EPYC, Intel Xeon).", "r²SCAN+rVV10 relaxation in VASP, 6 runs (97 to 104 atoms): 579 to 2,562 s each on 16 vCPUs (AMD EPYC, Intel Xeon).", "r²SCAN response to a field in VASP, with no result: 133 s on 16 vCPUs (AMD EPYC).", "r²SCAN+rVV10 elastic constants in VASP, 6 runs (97 to 104 atoms): 754 to 1,351 s each on 16 vCPUs (AMD EPYC, Intel Xeon).", "HSE06 levels in VASP, 4 runs (97 to 104 atoms): 149 to 448 s each on 16 vCPUs (AMD EPYC, Intel Xeon).", "r²SCAN optical spectrum in VASP, 4 runs (97 to 104 atoms): 390 to 677 s each on 16 vCPUs (AMD EPYC, Intel Xeon).", "r²SCAN response to a field in VASP, 3 runs (97 to 103 atoms): 2,154 to 2,893 s each on 16 vCPUs (AMD EPYC).", "r²SCAN+rVV10 force constants in VASP, 2 runs (97 to 103 atoms): 722 to 818 s each on 16 vCPUs (AMD EPYC)."]}